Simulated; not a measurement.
{"formula": "CaPb2TeO6", "space_group": "P2_1/c", "property": "Bader charges", "method": {"name": "r²SCAN, with Bader's analysis of the density", "program": "our DFT code", "known_error": "In our tests on over 100 crystals, our DFT code's and VASP's mean charges of an element differed by 0.01 e in the median, and by about 0.3 e at most, in perchlorates, where our DFT code's match a calculation with all the electrons."}, "notes": ["A Bader charge is not an oxidation state: in a salt it's usually smaller, and in an alloy it also counts how the atoms share the space.", "Our own script averages the atoms' charges, and gives any maximum of the density on a bond between two like atoms of a non-metal or metalloid to those atoms.", "The values leave out spin–orbit coupling.", "The remaining notes are on the crystal's structure and ground state.", "The gap in r²SCAN is typically 20 to 30% too narrow, by our tests.", "With spin–orbit coupling a gap in r²SCAN is usually too narrow, so it needn't be nearer the real one than the gap without."], "structure": {"cell": {"a": 5.69, "b": 6.109, "c": 10.125, "beta": 124.31}, "sites": [["Ca", "2a", 0, 0, 0], ["Pb", "4e", 0.2249, 0.0536, 0.7292], ["Te", "2d", 0.5, 0, 0.5], ["O", "4e", 0.2147, 0.1854, 0.4907], ["O", "4e", 0.2524, 0.7557, 0.4566], ["O", "4e", 0.3234, 0.0423, 0.273]], "relaxed_in": "r²SCAN", "starting_structure": "a calculated one from the Alexandria database"}, "values": {"mean_charges_e": {"Ca": 1.61, "Pb": 1.4, "Te": 3.42, "O": -1.31}, "mean_basin_volumes_Å3": {"Ca": 11.3, "Pb": 21.4, "Te": 8.3, "O": 13.8}}, "ground_state": {"method": "r²SCAN", "program": "our DFT code", "energy_above_hull_meV_per_atom": 9, "magnetic_order": "none"}, "notes_on_the_results": {"notes": ["The remaining notes are on the crystal's structure and ground state.", "The crystal lies 9 meV per atom above another structure of this formula, one from OQMD in space group P2_1/c too but with its atoms arranged differently."]}, "run_times": {"this_property": ["Our DFT code, r²SCAN single point with Bader charges (20 atoms, 140 k-points): 18 s on 16 vCPUs (Intel Xeon)."]}}